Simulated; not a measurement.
{"formula": "Sr2CuAu4Al3", "space_group": "P-4m2", "property": "Bader charges", "method": {"name": "r²SCAN, with Bader's analysis of the density", "program": "our DFT code", "known_error": "In our tests on over 100 crystals, our DFT code's and VASP's mean charges of an element differed by 0.01 e in the median, and by about 0.3 e at most, in perchlorates, where our DFT code's match a calculation with all the electrons."}, "notes": ["Sites are numbered by element in the order of the structure's list, and are given only where an element's atoms differ by 0.05 e or more.", "A Bader charge is not an oxidation state: in a salt it's usually smaller, and in an alloy it also counts how the atoms share the space.", "Our own script averages the atoms' charges, and gives any maximum of the density on a bond between two like atoms of a non-metal or metalloid to those atoms.", "Electrons between the atoms, as in an electride, count as an atom's unless the density has a maximum there.", "The values leave out spin–orbit coupling."], "values": {"mean_charges_e": {"Sr": 1.43, "Cu": 0.03, "Au": -1.9, "Al": 1.57}, "charges_of_unlike_sites_e": {"Au1": -1.75, "Au2": -1.79, "Au3": -2.03, "Al1": 1.43, "Al2": 1.63}, "mean_basin_volumes_Å3": {"Sr": 18.7, "Cu": 15.8, "Au": 31.9, "Al": 9.9}}, "structure": {"cell": {"a": 4.536, "c": 10.226}, "sites": [["Sr", "2g", 0, 0.5, 0.245], ["Cu", "1a", 0, 0, 0], ["Au", "1c", 0.5, 0.5, 0.5], ["Au", "1d", 0, 0, 0.5], ["Au", "2g", 0, 0.5, 0.8728], ["Al", "1b", 0.5, 0.5, 0], ["Al", "2g", 0, 0.5, 0.623]], "relaxed_in": "r²SCAN", "starting_structure": "a calculated one from the Alexandria database"}, "ground_state": {"method": "r²SCAN", "program": "our DFT code", "energy_above_hull_meV_per_atom": 63, "magnetic_order": "none"}, "run_times": {"this_property": ["Our DFT code, r²SCAN single point with Bader charges (10 atoms, 432 k-points): 52 s on 4 vCPUs (AMD EPYC)."]}}